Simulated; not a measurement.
{"formula": "Y6Pd2Al", "space_group": "Immm", "property": "plasma frequency and Fermi velocity", "method": {"name": "r²SCAN", "program": "The DFT code and BoltzTraP2 26.3.1", "known_error": "In our tests on 28 metals, its plasma frequencies missed the measured ones by 13% in the median and were mostly too high, most of all in the magnets Fe and FeSn, at 1.7 and 2.6 times the measured."}, "notes": ["BoltzTraP2 interpolated the bands from 591 irreducible k-points. The sums over the Fermi surface are at 300 K, without spin–orbit coupling. The plasma frequency is Drude's, unscreened. All electrons are taken to have one mean free path λ, which isn't calculated. Correlations that make electrons heavier are left out."], "values": {"plasma_frequency_eV": 1.56, "rms_fermi_velocity_1e5_m_per_s": 1.9, "resistivity_times_mean_free_path_1e-16_ohm_m2": 42.0, "lowest_plasma_frequency_eV": 1.36, "highest_plasma_frequency_eV": 1.75, "resistivity_times_mean_free_path_along_best_axis_1e-16_ohm_m2": 34.1, "resistivity_times_mean_free_path_along_worst_axis_1e-16_ohm_m2": 51.9}, "structure": {"cell": {"a": 9.456, "b": 9.77, "c": 10.311}, "sites": [["Y", "8l", 0, 0.3063, 0.2364], ["Y", "8m", 0.1996, 0, 0.1708], ["Y", "8n", 0.2871, 0.3201, 0], ["Pd", "4g", 0, 0.1594, 0], ["Pd", "4i", 0, 0, 0.3667], ["Al", "2b", 0, 0.5, 0.5], ["Al", "2d", 0.5, 0, 0.5]], "relaxed_in": "r²SCAN", "starting_structure": "a calculated one from the Alexandria database"}, "ground_state": {"method": "r²SCAN", "program": "dft", "energy_above_hull_meV_per_atom": 4, "magnetic_order": "none"}, "notes_on_the_results": {"notes": ["The plasma frequency is 1.75 eV along a, 1.55 along b and 1.36 along c, with a root mean square of 1.56. On their own k-mesh, these sums have 0.68 states per eV and atom at the Fermi level.", "The resistivity times λ is 34.1 × 10⁻¹⁶ Ω m² along a, 43.9 along b and 51.9 along c, with a harmonic mean of 42.0."]}, "run_times": {"this_property": ["r²SCAN single point with band energies, 7 runs (18 atoms, 96 k-points): from 18 s (bands at 38 k-points) to 81 s (bands at 591 k-points) on 16 vCPUs (AMD EPYC), summing to 5.6 min.", "BoltzTraP2, band interpolation and Boltzmann transport, 4 runs (18 atoms, 10 bands): from 3 s (38 irreducible k-points) to 6 s (591 irreducible k-points) on 4 vCPUs (AMD EPYC), summing to 15 s.", "Together these used 91 vCPU-minutes."]}}